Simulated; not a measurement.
{"formula": "Zn2Ta2O7", "space_group": "C2/c", "property": "relaxed structure and formation energy", "method": {"name": "r²SCAN", "program": "dft", "known_error": "On oxides and halides in our tests, it missed measured formation enthalpies by 0.07 eV per atom and volumes by 1% on average. Its competing phases and elements may have used any of our builds. Put on one zero, their energies agreed within 0.13 meV per atom in nine of ten, but about one magnetic run in fifty ended in another state."}, "notes": ["DFT took every step of the relaxation. No distortion of lower symmetry was looked for, except any that an order of spins or orbitals brings, so the crystal may be unstable against one.", "The values with spin–orbit coupling rest on a further run, with no atom moved. All the others leave it out.", "The hull is built from a list of measured and predicted phases of these elements, in the same method. Most of those were relaxed by a learned potential and then loosely by DFT, which in a few left the potential's cell as it was.", "In our tests the cohesive energies of 22 transition metals missed by 0.4 eV per atom on average, and a compound carries its elements' errors in proportion.", "A label such as O1 counts that element's sites, in the structure's order.", "The formation energy is relative to hcp Zn, bcc Ta and O₂ molecules.", "In a wide-gap oxide of Ti, V, Nb, Ta, Mo or W, the gap in r²SCAN is typically 0 to 15% below the measured edge of absorption, by our tests."], "caution": "Some of these results are doubtful; see the notes after them.", "values": {"formation_energy_eV_per_atom": -2.507, "energy_above_hull_meV_per_atom": 77, "cohesive_energy_eV_per_atom": 6.03, "band_gap_eV": 4.24, "gap_is_direct": false, "least_direct_gap_eV": 4.36, "density_g_per_cm3": 6.76, "volume_Å3_per_atom": 13.5, "magnetic_order": "none", "formation_energy_with_spin_orbit_eV_per_atom": -2.504, "band_gap_with_spin_orbit_eV": 4.22, "least_direct_gap_with_spin_orbit_eV": 4.34, "dimensions_of_bonding": 3, "is_polar": false, "nearest_neighbours_Å": {"Ta–O": 1.81, "Zn–O": 1.91}, "neighbours": {"Zn": "5 O (4 at 1.91 to 2.02 and 1 at 2.44 Å) [distorted ZnO₅ trigonal bipyramid]", "Ta": "5 O (4 at 1.81 to 1.93 and 1 at 2.24 Å) [distorted TaO₅ trigonal bipyramid]", "O1": "2 Ta at 1.90 Å (164° apart)", "O2": "1 Ta at 1.87 Å and 2 Zn at 2.00 and 2.02 Å", "O3": "2 Ta at 1.93 and 2.24 Å and 2 Zn at 1.96 and 2.44 Å", "O4": "1 Ta at 1.81 Å and 1 Zn at 1.91 Å (Ta–O–Zn 135°)"}, "shortest_distances_of_other_pairs_Å": {"Zn–Zn": 2.97, "Ta–Ta": 3.31, "Zn–Ta": 3.34}, "lowest_mixture_of_other_formulas": [{"formula": "Zn3Ta2O8", "space_group": "C2/c", "share_of_atoms": 0.591, "formation_energy_eV_per_atom": -2.438, "structure_is_from": "the Materials Project"}, {"formula": "ZnTa2O6", "space_group": "Pbcn", "share_of_atoms": 0.409, "formation_energy_eV_per_atom": -2.794, "structure_is_from": "the Materials Project"}], "energy_above_that_mixture_meV_per_atom": 77}, "structure": {"cell": {"a": 6.713, "b": 8.558, "c": 11.084, "beta": 111.13}, "sites": [["Zn", "8f", 0.203, 0.0646, 0.4962], ["Ta", "8f", 0.3002, 0.2179, 0.804], ["O", "4e", 0, 0.7502, 0.25], ["O", "8f", 0.1121, 0.1172, 0.0777], ["O", "8f", 0.1547, 0.2945, 0.3586], ["O", "8f", 0.186, 0.4738, 0.1236]], "relaxed_in": "r²SCAN", "before_relaxation": {"source": "a guess, made by putting other elements into another crystal's structure, and relaxing or resizing it with learned potentials", "space_group": "C2/c", "cell": {"a": 7.77, "b": 8.207, "c": 10.635, "beta": 109.8}, "sites": [["Zn", "8f", 0.1701, 0.0771, 0.4788], ["Ta", "8f", 0.2493, 0.2486, 0.7876], ["O", "4e", 0, 0.693, 0.25], ["O", "8f", 0.1023, 0.1038, 0.0915], ["O", "8f", 0.1947, 0.285, 0.3669], ["O", "8f", 0.2263, 0.4483, 0.1306]]}}, "notes_on_the_results": {"notes": ["In a separate calculation of its elastic constants at 0 K, a strain lowered the structure's energy, so it came out mechanically unstable. These values are for it undistorted.", "The crystal's relaxation moved far from the starting structure.", "Through its 5 O, Zn shares edges with 2 Zn and 1 Ta, and corners with 5 Ta. Through its 5 O, Ta shares edges with 1 Zn and 1 Ta, and corners with 5 Zn and 1 Ta (Ta–O–Ta 164°).", "Started from a learned potential's guess instead, DFT relaxes the crystal into another form, which isn't clearly lower.", "Learned potentials relaxed some other structures of this formula and put them higher, and DFT didn't calculate them, so one may still be lower.", "No moments survive from a start with parallel spins.", "The band gap is indirect, from a point near k = (0.12, 0, −0.42) to the zone-boundary point k = (0, 1, 0). The least direct gap lies at the zone-boundary point k = (0, 1, 0). Here k is in the reciprocal axes of the conventional cell."]}, "run_times": {"relaxation_and_ground_state": ["The learned potential PET-MAD, first guess at the structure, which DFT may not use (22 atoms): 14 s on 4 vCPUs (Intel Xeon).", "r²SCAN single point, 3 runs (22 atoms): from 11 s (24 k-points) to 21 s (30 k-points, spin-polarised) on 4 vCPUs (AMD EPYC), summing to 52 s.", "r²SCAN single point, 2 runs (22 atoms, 147 k-points): 11 to 15 s each on 16 vCPUs (AMD EPYC).", "r²SCAN relaxation, 4 runs (22 atoms): from 6 s (24 k-points, 2 steps) to 12 s (24 k-points, 9 steps) on 16 vCPUs (AMD EPYC), summing to 37 s.", "r²SCAN single point with band energies (22 atoms, 32 k-points, bands at 79 k-points): 13 s on 16 vCPUs (AMD EPYC).", "r²SCAN single point with band energies, 2 runs (22 atoms, 32 k-points): 12 s (bands at 10 k-points) and 23 s (bands at 15 k-points) on 4 vCPUs (AMD EPYC).", "r²SCAN+SOC single point with band energies (22 atoms, 24 k-points, bands at 13 k-points): 13 s on 16 vCPUs (AMD EPYC).", "Together these used 30 vCPU-minutes."]}}